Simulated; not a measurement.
{"material": "amorphous As₁₉Ge₆Se₇₅", "nominal_atomic_percent": {"As": 19.0, "Ge": 6.0, "Se": 75.0}, "how_its_cells_were_made": "A learned potential (a NEP) cooled 6 melts of about 100 atoms (starting temperature 1200 K) at 0.7 K/ps, under 0.3 GPa, and another, PET-MAD, annealed them. VASP, in r²SCAN+rVV10 without spin, then relaxed each glass's atoms and volume at 0 K. The melts were cooled under a load, which was chosen to bring six trial glasses near their measured densities. So fast a quench leaves more disorder than a real glass has, and the composition may really crystallise or unmix.", "cell": "Number 6 of 6. One cell's values scatter about the glass's.", "atoms_in_the_cell": {"As": 20, "Ge": 6, "Se": 77}, "structure": {"method": "A learned potential's quench, last relaxed in r²SCAN+rVV10 by our DFT code.", "cubic_cell_side_angstrom": 14.531, "positions_angstrom": {"As": [[13.61, 4.5, 1.37], [6.19, 9.88, 11.51], [6.74, 4.25, 5.05], [11.32, 4.64, 5.82], [0.72, 13.94, 6.14], [1.51, 2.38, 3.91], [7.14, 7.66, 14.25], [4.81, 6.43, 8.93], [9.78, 12.09, 12.49], [8.41, 3.36, 11.53], [5.53, 0.26, 0.9], [10.39, 12.61, 1.97], [9.27, 2.14, 4.02], [13.82, 9.17, 4.0], [4.34, 10.73, 8.94], [7.05, 9.16, 8.23], [6.14, 4.44, 14.07], [7.43, 11.49, 3.26], [12.72, 5.1, 12.31], [0.77, 1.47, 9.19]], "Ge": [[3.23, 4.27, 1.56], [12.72, 8.95, 9.72], [12.32, 0.93, 1.76], [3.4, 4.92, 5.04], [13.57, 6.88, 6.74], [13.11, 12.95, 8.51]], "Se": [[1.17, 14.5, 3.83], [0.4, 11.42, 8.73], [2.96, 3.48, 12.51], [9.42, 4.24, 2.85], [13.28, 0.33, 9.9], [7.91, 10.61, 9.92], [5.49, 0.51, 8.5], [2.98, 5.33, 13.93], [10.61, 10.36, 1.02], [3.24, 12.03, 10.6], [6.54, 13.62, 4.04], [6.67, 12.7, 0.29], [11.77, 11.92, 13.73], [9.57, 8.68, 2.62], [10.68, 14.18, 11.67], [14.04, 7.08, 9.08], [3.7, 14.13, 7.27], [12.46, 6.19, 2.65], [12.9, 13.34, 6.17], [5.9, 5.42, 10.79], [2.7, 9.09, 8.32], [11.11, 11.9, 9.22], [9.91, 1.15, 1.87], [2.14, 5.27, 7.03], [4.52, 13.8, 2.87], [11.43, 7.51, 6.14], [3.88, 2.62, 4.74], [8.65, 5.65, 4.6], [9.57, 12.04, 4.21], [0.02, 3.57, 11.87], [6.76, 9.7, 4.78], [9.05, 14.46, 9.98], [3.83, 8.36, 14.45], [11.81, 4.05, 14.31], [5.12, 11.99, 12.13], [7.21, 1.28, 7.06], [8.39, 7.14, 8.59], [5.56, 8.05, 1.5], [9.17, 7.13, 0.94], [7.83, 6.83, 10.82], [3.04, 10.59, 0.06], [10.28, 2.73, 8.83], [10.73, 4.98, 8.15], [0.1, 13.74, 13.67], [12.64, 13.27, 2.67], [8.55, 13.73, 13.86], [11.18, 8.34, 11.45], [12.56, 8.54, 13.35], [3.12, 7.65, 10.12], [10.96, 2.1, 5.71], [2.23, 5.77, 3.13], [3.76, 4.31, 8.42], [8.37, 3.46, 13.98], [5.57, 3.76, 1.8], [5.23, 2.61, 12.77], [3.67, 0.26, 13.88], [1.99, 2.26, 1.53], [8.48, 9.7, 6.38], [7.44, 1.09, 11.18], [13.96, 7.91, 1.91], [11.46, 9.9, 7.92], [2.0, 13.47, 0.47], [13.74, 4.55, 6.25], [14.24, 10.49, 10.76], [13.02, 2.83, 3.06], [14.4, 3.71, 9.48], [7.31, 3.61, 7.32], [0.89, 10.4, 1.04], [0.5, 1.71, 6.81], [13.4, 1.19, 14.13], [0.75, 8.03, 5.53], [4.28, 11.94, 6.78], [1.07, 10.72, 3.38], [14.19, 6.81, 13.15], [10.73, 2.88, 11.14], [7.71, 9.84, 13.41], [5.38, 6.19, 5.31]]}}, "density": {"method": "The volume that VASP's r²SCAN+rVV10 gave after the learned potential's quench.", "known_error": "It was about 4% under the measured density in 32 chalcogenide glasses and films.", "g_per_cm3": 4.34}, "thermal_conductivity": {"method": "Calculated by the harmonic theory of Allen and Feldman, in r²SCAN+rVV10 without spin, by our plane-wave PAW DFT code. That relaxed the cell's atoms again at its volume, to 0.003 eV/Å, and found its force constants by perturbation theory, at 300 eV and Γ. They were interpolated to 4×4×4 wavevectors. The long-ranged forces of the Born charges are left out in this cell, where the filled and empty levels at that k-point, which may be a defect's, lie within 0.5 eV, and the levels there are smeared by 0.05 eV. A mode's diffusivity sums its couplings to the others by the heat flux, and we gave that sum's delta function a Gaussian's standard deviation of 0.35 meV, which is four spacings of the lower half of the modes. The modes have Bose–Einstein statistics, and the structure is frozen at every temperature. Anharmonicity, the long free paths of sound waves, any electrons' heat and a film's interfaces are left out.", "known_error": "It usually reads low, and it failed its check on changes. For about 35 chalcogenide glasses and films at room temperature, it gave a median of about 0.75 of the measured value, and 0.6 to 1.15 for eight in ten. Most bulk selenides read about 0.7, as did Ge₂Sb₂Te₅, the best-measured film, while one laboratory's films and two Te-rich glasses mostly read high. It followed the changes among bulk Ge–Ga–Se glasses, but among like tellurides it did worse than assuming none. Other temperatures are unchecked, and many such glasses soften or crystallise below 600 K.", "at_300_k_w_per_m_k": 0.154, "along_x_y_and_z_at_300_k_w_per_m_k": [0.146, 0.166, 0.151], "by_temperature_w_per_m_k": {"100 K": 0.139, "150 K": 0.148, "200 K": 0.151, "250 K": 0.153, "300 K": 0.154, "400 K": 0.155, "500 K": 0.156, "600 K": 0.156}}, "run_times": ["r²SCAN+rVV10 relaxation, perturbation theory and Allen–Feldman sums in our DFT code (103 atoms): 1,107 s on 16 vCPUs (AMD EPYC)."]}